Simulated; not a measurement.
{"what": "The least recoil energy that knocks Ga off a surface, as in sputtering and in the ion step of plasma atomic layer etching", "surface": "GaN(0001), with three F for every four top Ga atoms", "kick": "It's given to the Ga atom, along the outward normal.", "series": "Other records change the material, its ending, the modifier, its coverage, the kicked atoms or the angle.", "method": "Born–Oppenheimer molecular dynamics in plane-wave PAW DFT, with r²SCAN in VASP, a cutoff of 400 eV and no dipole correction. It has Γ alone, Gaussian smearing of 0.08 eV, whose free energy it follows, and the PAW files F, Ga_d, H and N.", "search": "The kicked atoms are given one common velocity, and the rest start still, at 0 K. Velocity Verlet moves them on VASP's forces, with no thermostat and a time step that keeps each move under about 0.1 Å. As bonds stretch, the electrons are solved again from spin-polarised starts, and a lower state is taken. A trial near the threshold then goes back to about where that state became the lower. The energy that it still gains is added to the outward motion of the kicked atoms and their ligands. A trial ends once the leading atom has turned back, or has come clear, with whatever it carries, by 2.5 Å more than the covalent radii's sum and at least 4 Å, or by 0.8 Å less once it's over the whole slab and pulled by under 0.2 eV/Å. One that does neither in 1.6 ps or 700 steps, or that nears the slab's next image, counts as not leaving. One that is clear counts as leaving if it has energy to spare. That is its kinetic energy along the normal, less the binding that remains and the numerical drift of the total energy, of which a hot molecule, or one with atoms that weren't kicked, is charged only its rise's share. The binding comes from the slab and the fragment calculated apart, each neutral and as it stands. Kicks are tried until one that takes it off and one that doesn't lie within 6%. That assumes that a stronger kick never does less, which can fail where the atom runs into others or can take them with it. Where that seemed likely, a weaker kick was tried too.", "limits": "This is one site and one direction, and counts only the first flight. What leaves is taken to be neutral, and the electrons stay in their lowest state that was found. Their total spin is free to change, which a real flight may be too quick for, and would then cost more. There are no vibrations, which would spread the threshold, and no spin–orbit coupling, which would lower it for a heavy open-shell atom. It isn't the ion energy at which sputtering begins, since an ion passes on only part of its energy, and that has to be turned outwards.", "check_against_measurements": "Three thresholds in r²SCAN were checked against electron-beam damage. A threshold's largest part is the energy to free an atom, which was checked by 24 elements' cohesive energies, without zero-point or spin–orbit terms. In r²SCAN those are a mean of 0.36 eV (6%) off, and the differences between elements 0.51 eV (25%), of which 94% have the right sign. The three thresholds meet the marks that were set beforehand, and those differences miss theirs, of 20%. Neither check has a surface of this sort, so it's unchecked.", "slab": "Ga₄₈F₉H₉N₄₈, over 105 Å². The slab was cut from the bulk crystal, with 4 bilayers, and H on three in four of the back's N atoms, which fills its bands. The lowest 2 bilayers and those H are held. The top's arrangement is the lowest in DFT of several that annealing with the learned potential PET-MAD-S proposed. The slab is undoped, so the field of the crystal's spontaneous polarisation isn't screened by carriers. In the pattern that was calculated for this cell, two F in three lean into uneven bridges. Its lattice is r²SCAN+rVV10's, from our DFT code. Its free atoms were relaxed in r²SCAN in VASP, to a largest force of 0.04 eV/Å.", "threshold_in_r²SCAN": {"eV": 8.57, "between_eV": [8.339, 8.797], "found": "as the middle of those two kicks, to within 2.7%", "the_Ga_leaves_just_above_it_as": "GaF₂"}, "the_kicked_atoms": {"about": "In r²SCAN, before the kick. Bonds are judged by distance, up to 1.25 times the covalent radii's sum, but none is counted between a compound's cations, and only one for an H on a non-metal. Bader's charges scatter by about 0.1 e between like atoms.", "kicked_mass_Da": 69.7, "depth_of_the_Ga_under_the_highest_atom_Å": 1.78, "bonds_to_the_rest_Å": {"Ga–N": [1.92, 1.98, 1.98], "Ga–F": [2.19, 2.21]}, "in_the_way": "Going straight, a kicked Ga would pass 1.79 Å from F 105. They're 2.20 Å apart at rest, and their covalent radii sum to 1.79. That atom is carried off too.", "Bader_charges_e": {"the_kicked_Ga": 1.74, "mean_of_the_atoms_that_hold_it": {"F": -0.76, "N": -1.57}}, "the_slab's_gap_on_these_k_points_eV": 2.51}, "frozen_removal_energy": {"about": "The energy to take the kicked atoms far away with every atom frozen, theirs and the slab's, as single points on the r²SCAN structure. The slab and the free atoms are each neutral, and each the lowest that a few starting spins led to. The other methods start from r²SCAN's electronic states, and only rVV10 has long-range dispersion. Nothing relaxes, so it's more than a desorption energy.", "eV": {"r²SCAN": 10.54, "r²SCAN+rVV10": 10.82, "PBEsol": 10.98, "RPBE": 9.21, "HSE06": 10.69}, "the_methods": "agree that it costs energy", "spread_eV": 1.77, "spread_%_of_r²SCAN's": 16.8, "moments_in_r²SCAN_μB": {"free Ga": 1, "the slab that is left": 1.0}}, "trials_in_r²SCAN": [{"kick_eV": 7.088, "outcome": "the Ga turned back", "after_fs": 105, "steps_calculated": 40, "highest_rise_Å": 1.73, "drift_of_the_total_energy_%_of_the_kick": 0.8}, {"kick_eV": 8.339, "outcome": "the Ga turned back", "after_fs": 464, "steps_calculated": 169, "highest_rise_Å": 3.77, "gained_by_changes_of_spin_state_eV": 0.04, "drift_of_the_total_energy_%_of_the_kick": 0.3}, {"kick_eV": 8.797, "outcome": "GaF₂ leaves", "after_fs": 281, "steps_calculated": 106, "highest_rise_Å": 4.8, "kinetic_energy_along_the_normal_eV": 0.29, "binding_that_remains_eV": 0.03, "spare_eV": 0.21, "gained_by_changes_of_spin_state_eV": 0.02, "drift_of_the_total_energy_%_of_the_kick": 1.3}, {"kick_eV": 9.281, "outcome": "GaF₂ leaves", "after_fs": 221, "steps_calculated": 87, "highest_rise_Å": 4.77, "kinetic_energy_along_the_normal_eV": 0.69, "binding_that_remains_eV": 0.06, "spare_eV": 0.56, "gained_by_changes_of_spin_state_eV": 0.01, "drift_of_the_total_energy_%_of_the_kick": 1.2}, {"kick_eV": 10.33, "outcome": "GaF₂ leaves", "after_fs": 182, "steps_calculated": 72, "highest_rise_Å": 4.87, "kinetic_energy_along_the_normal_eV": 1.48, "binding_that_remains_eV": 0.04, "spare_eV": 1.41, "gained_by_changes_of_spin_state_eV": 0.03, "drift_of_the_total_energy_%_of_the_kick": 0.3}, {"kick_eV": 11.5, "outcome": "GaF₂ leaves", "after_fs": 160, "steps_calculated": 68, "highest_rise_Å": 4.87, "kinetic_energy_along_the_normal_eV": 2.09, "binding_that_remains_eV": 0.05, "spare_eV": 2.09, "gained_by_changes_of_spin_state_eV": 0.01, "drift_of_the_total_energy_%_of_the_kick": -0.5}, {"kick_eV": 14.27, "outcome": "Ga comes clear, but would fall back", "after_fs": 165, "steps_calculated": 78, "highest_rise_Å": 6.11, "kinetic_energy_along_the_normal_eV": 1.87, "binding_that_remains_eV": 1.96, "spare_eV": -0.13, "gained_by_changes_of_spin_state_eV": 0.01, "drift_of_the_total_energy_%_of_the_kick": 0.3}, {"kick_eV": 15.05, "outcome": "Ga leaves", "after_fs": 138, "steps_calculated": 70, "highest_rise_Å": 5.86, "kinetic_energy_along_the_normal_eV": 3.38, "binding_that_remains_eV": 1.85, "spare_eV": 1.43, "gained_by_changes_of_spin_state_eV": 0.02, "drift_of_the_total_energy_%_of_the_kick": 0.6}], "the_slowest_flight_that_left": {"about": "In r²SCAN, after the kick of 8.797 eV. The rise, the kinetic energy and the pull are along the normal, for the centre of mass of the kicked atoms with any ligands that hung on them, less any that have broken away. Their moment is that within the PAW spheres, which hold only part of it.", "columns": ["fs", "rise_Å", "kinetic_energy_eV", "the_cell's_potential_energy_eV", "pull_back_eV_per_Å", "moment_μB"], "rows": [[10.46, 0.5, 7.67, 1.07, 4.34, 0.0], [23.23, 1.03, 4.8, 3.34, 5.78, 0.0], [39.5, 1.53, 2.23, 5.21, 4.27, 0.0], [64.76, 2.03, 1.04, 6.2, 0.51, 0.41], [95.64, 2.52, 0.79, 6.96, 0.28, 0.41], [129.32, 3.01, 0.75, 7.32, 0.18, 0.41], [165.81, 3.52, 0.69, 7.55, 0.36, 0.4], [202.3, 4.02, 0.73, 7.4, -0.03, 0.41], [247.21, 4.51, 0.33, 7.8, -0.95, 0.4]], "hardest_pull_eV_per_Å": 5.81, "at_a_rise_of_Å": 0.95, "as_GaF₂_comes_clear": {"angle_from_the_normal_deg": 24, "kinetic_energy_of_its_sideways_motion_eV": 0.06, "kinetic_energy_of_its_rotation_and_vibration_eV": 0.21, "kinetic_energy_of_the_slab_eV": 0.66, "largest_move_of_an_atom_of_the_slab_Å": 0.37}}, "least_energy_of_a_particle_that_could_give_the_kick": {"about": "By the kinematics of one elastic head-on collision, from the r²SCAN threshold. They hold only for one direct hit from behind the atom, as by an electron that has crossed a thin foil, and aren't thresholds for a plasma's ions.", "an_ion_eV": {"He": 41.7, "Ne": 12.3, "Ar": 9.25, "Kr": 8.64, "Xe": 9.46}, "an_electron_keV": 223.0}, "tests_of_the_method": {"The frozen removal energy in r²SCAN on a shifted 2×2 mesh": {"eV": 10.63, "difference_eV": 0.09, "difference_%": 0.9}}, "structure": {"about": "In Å, with atoms counted from 0.", "cell": [[11.006, 0.0, 0.0], [-5.503, 9.531, 0.0], [0.0, 0.0, 25.2]], "symbols": ["N", "N", "N", "N", "N", "N", "N", "N", "N", "N", "N", "N", "Ga", "Ga", "Ga", "Ga", "Ga", "Ga", "Ga", "Ga", "Ga", "Ga", "Ga", "Ga", "N", "N", "N", "N", "N", "N", "N", "N", "N", "N", "N", "N", "Ga", "Ga", "Ga", "Ga", "Ga", "Ga", "Ga", "Ga", "Ga", "Ga", "Ga", "Ga", "N", "N", "N", "N", "N", "N", "N", "N", "N", "N", "N", "N", "Ga", "Ga", "Ga", "Ga", "Ga", "Ga", "Ga", "Ga", "Ga", "Ga", "Ga", "Ga", "N", "N", "N", "N", "N", "N", "N", "N", "N", "N", "N", "N", "Ga", "Ga", "Ga", "Ga", "Ga", "Ga", "Ga", "Ga", "Ga", "Ga", "Ga", "Ga", "H", "H", "H", "H", "H", "H", "H", "H", "H", "F", "F", "F", "F", "F", "F", "F", "F", "F"], "positions": [[-0.917, 4.766, 2.953], [-0.921, 7.943, 3.02], [-3.667, 9.528, 3.02], [1.836, 3.18, 3.02], [1.836, 6.351, 3.02], [4.586, 1.588, 2.953], [4.582, 4.766, 3.02], [4.586, 7.943, 2.953], [7.339, 0.003, 3.02], [7.339, 3.174, 3.02], [-3.667, 6.357, 3.02], [10.085, 1.588, 3.02], [-1.795, 6.286, 3.603], [3.708, 0.068, 3.603], [0.917, 1.588, 3.64], [0.838, 4.766, 3.603], [0.917, 7.943, 3.64], [3.708, 3.109, 3.603], [3.708, 6.422, 3.603], [3.708, 9.463, 3.603], [6.341, 1.588, 3.603], [6.42, 4.766, 3.64], [6.341, 7.943, 3.603], [-1.795, 3.245, 3.603], [-1.834, 6.354, 5.559], [3.668, 0.0, 5.559], [0.917, 1.588, 5.559], [0.917, 4.766, 5.559], [0.917, 7.943, 5.559], [3.668, 3.177, 5.559], [3.668, 6.354, 5.559], [9.171, 0.0, 5.559], [6.42, 1.588, 5.559], [6.42, 4.766, 5.559], [-4.586, 7.943, 5.559], [-1.834, 3.177, 5.559], [-0.917, 4.766, 6.197], [-0.917, 7.943, 6.197], [1.834, 0.0, 6.197], [1.834, 3.177, 6.197], [1.834, 6.354, 6.197], [4.586, 1.588, 6.197], [4.586, 4.766, 6.197], [4.586, 7.943, 6.197], [7.337, 0.0, 6.197], [7.337, 3.177, 6.197], [-3.668, 6.354, 6.197], [-0.917, 1.588, 6.197], [-0.935, 4.746, 8.126], [-0.888, 7.937, 8.124], [1.83, 0.002, 8.157], [1.825, 3.149, 8.125], [1.834, 6.359, 8.157], [4.612, 1.595, 8.126], [4.57, 4.785, 8.124], [4.586, 7.942, 8.192], [1.832, 9.529, 8.19], [7.337, 3.177, 8.157], [-3.677, 6.377, 8.124], [-0.914, 1.59, 8.191], [-1.834, 6.354, 8.72], [3.69, 0.0, 8.725], [0.926, 1.582, 8.847], [0.906, 4.747, 8.725], [0.919, 7.932, 8.846], [3.669, 3.177, 8.72], [3.659, 6.351, 8.84], [9.172, 0.0, 8.849], [6.422, 1.599, 8.84], [6.409, 4.784, 8.731], [-4.577, 7.949, 8.84], [9.161, 3.182, 8.84], [-1.834, 6.355, 10.627], [3.787, 0.0, 10.624], [0.967, 1.562, 10.852], [0.858, 4.662, 10.625], [0.916, 7.887, 10.85], [3.668, 3.178, 10.627], [3.621, 6.324, 10.845], [9.171, 0.0, 10.834], [6.419, 1.644, 10.845], [6.36, 4.869, 10.629], [-4.536, 7.968, 10.845], [9.123, 3.206, 10.847], [-0.93, 4.832, 11.342], [-0.968, 7.899, 11.343], [2.037, -0.001, 11.416], [1.899, 3.199, 11.344], [1.733, 6.178, 11.416], [4.535, 1.633, 11.341], [4.571, 4.699, 11.344], [4.596, 7.924, 11.429], [7.317, 0.001, 11.434], [7.235, 3.352, 11.416], [-3.603, 6.333, 11.345], [-0.908, 1.605, 11.434], [-0.904, 7.943, 2.0], [1.827, 0.012, 2.0], [1.827, 3.165, 2.0], [1.827, 6.366, 2.0], [4.599, 4.766, 2.0], [1.827, 9.519, 2.0], [7.33, 3.189, 2.0], [7.33, 6.342, 2.0], [-0.904, 1.588, 2.0], [-2.393, 8.099, 12.69], [3.118, 1.436, 12.692], [2.441, 4.535, 12.69], [-0.045, 5.965, 12.691], [4.747, 7.661, 13.189], [7.009, 0.006, 13.193], [5.458, 3.564, 12.69], [7.943, 5.005, 12.691], [-0.761, 1.868, 13.194]], "held_atoms": [0, 1, 2, 3, 4, 5, 6, 7, 8, 9, 10, 11, 12, 13, 14, 15, 16, 17, 18, 19, 20, 21, 22, 23, 24, 25, 26, 27, 28, 29, 30, 31, 32, 33, 34, 35, 36, 37, 38, 39, 40, 41, 42, 43, 44, 45, 46, 47, 96, 97, 98, 99, 100, 101, 102, 103, 104], "kicked_atoms": [86], "direction_of_the_kick": [0, 0, 1], "moves_of_over_0.2_Å_by_the_end_of_the_trial_at_8.797_eV": {"N 73": [-0.01, 0.01, 0.22], "N 74": [-0.12, 0.19, -0.09], "Ga 85": [0.13, 0.03, -0.21], "Ga 86": [-0.25, -0.04, 4.8], "Ga 89": [0.16, -0.04, -0.23], "F 105": [-1.21, 0.12, 2.24], "F 106": [-0.94, 0.13, 2.84], "F 107": [0.02, -0.24, 0.13], "F 110": [-0.35, -0.06, -0.09], "F 111": [0.28, 0.08, 0.07], "F 112": [0.03, 0.32, 0.11]}}, "run_times": ["r²SCAN relaxation in VASP (114 atoms): 793 s on 32 vCPUs (Intel Xeon).", "single point in VASP (r²SCAN), 10 runs (111 to 114 atoms): 144 to 1,375 s each on 32 vCPUs (AMD EPYC, Intel Xeon).", "single points of a free atom or molecule in VASP, in several spin states (r²SCAN), 5 runs (1 to 3 atoms): 36 to 100 s each on 16 vCPUs (AMD EPYC).", "a leg of a r²SCAN trajectory in VASP, 25 runs (114 atoms): 967 to 5,004 s each on 32 vCPUs (AMD EPYC, Intel Xeon).", "single points in VASP (r²SCAN, r²SCAN+rVV10, PBEsol, RPBE), 2 runs (113 to 114 atoms): 204 to 355 s each on 32 vCPUs (AMD EPYC).", "single points of a free atom or molecule in VASP, in several spin states (r²SCAN, r²SCAN+rVV10, PBEsol, RPBE) (1 atoms): 77 s on 16 vCPUs (AMD EPYC).", "r²SCAN single point in VASP, with Bader's charges by critic2 (114 atoms): 163 s on 32 vCPUs (Intel Xeon).", "single points in VASP (r²SCAN, HSE06), 2 runs (113 to 114 atoms): 804 to 1,718 s each on 32 vCPUs (AMD EPYC).", "single points of a free atom or molecule in VASP, in several spin states (r²SCAN, HSE06) (1 atoms): 73 s on 16 vCPUs (AMD EPYC)."]}